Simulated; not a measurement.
{"property": "core-level binding energies and their shifts (XPS)", "surface": "bare Co(0001)", "species": "MeSH (methanethiol), after a reaction on the surface. It is split into CH3S (bonded to the surface's Co) and H (bonded to the surface's Co). Within the adsorbate 1 S–H bond opened.", "structure_from": "r²SCAN+rVV10 in our DFT code relaxed it, after a search with a learned potential. That search was for the whole adsorbate and met this product on the way, so other products may lie lower, and the barrier to it wasn't calculated. In that functional it lies at -2.36 eV from the clean slab and the free adsorbate.", "series": ["Core levels of the products of the adsorption of H2S and the thiols, RSH, on bare Co(0001), changing the group R", "Core levels of the products of the adsorption of MeSH on the close-packed faces of bare metals, changing the metal", "Core levels of the products of the adsorption of MeSH on the metals, nitrides and oxides that meet in selective deposition, changing the surface"], "slab": "The slab was cut from the bulk crystal, with 4 atomic layers. The lowest 2 are held at the bulk's places. Here its cell has 64 Co, C, S and 4 H in all, on 0.84 nm², which makes 1.19 of the added species per nm².", "definition": "A binding energy is the energy that takes one electron out of that atom's core shell, with the other electrons relaxed and the nuclei held, as in the main line of an X-ray photoelectron spectrum (XPS). It counts from the Fermi level. For a shift from a gas, the clean face's work function is added. A shift is this line less the other, so that a positive one is a higher binding energy. Its initial-state part is the change in the depth of the shell's Kohn–Sham level without a hole, and its final-state part is the rest, which is negative where the hole is better screened. Satellites, multiplets and vibrations are left out.", "method": "Plane-wave PAW DFT in VASP 6.6.1, in r²SCAN, RPBE and PBEsol, all on that one structure, with a cutoff of 450 eV, real-space projectors, Gaussian smearing of 0.15 eV, a shifted 3×3 mesh, and the Coulomb kernel cut off across the vacuum. The PAW files are Co, C, S_GW and H. Each energy is the difference of two self-consistent total energies, with and without the hole (ΔSCF). The hole is spherical and has no spin, and the rest of the core is frozen. The runs are spin-polarised, with a free moment. The electron goes to the Fermi level. Our own classical correction, for a charge and its mirror image with the calculated dipole, takes out the repulsion of the hole's periodic images. Charges are Bader's, from critic2, and count the hole's own. They're only a rough guide to a shift, since a hole makes its atom's basin swell, and the border between two atoms of one element moves easily. So a species' gain of Bader electrons overstates what the hole draws from the slab, most of all where its atom is bonded to the surface. A bond here is a distance within about 0.4 Å of the sum of two covalent radii.", "scale": "The calculation gives only differences, so each functional is made to match one measured line of each element, which no shift depends on: S 2p3/2 at 170.2 eV in H2S gas (as given by Jolly, 1980); C 1s at 290.84 eV in CH4 gas (as given by Wang and Chong, 2025); Co 2p3/2 at 778.06 eV from the Fermi level in CoTe₂ (as given by Shelke et al., 2025).", "known_errors": "Our lab check was on faces of metals, clean and with atoms or small molecules. r²SCAN missed 19 measured shifts of the substrate's own top atoms by 0.07 eV on average, or 20% of their mean size (RPBE by 0.06 eV and PBEsol by 0.06 eV), and by 0.1 at most, and had the right sign in 15 of the 15 of 0.2 eV or more. It missed 34 binding energies by 0.20 eV on average, or 0.05% (RPBE by 0.26 eV and PBEsol by 0.27 eV), and by 0.7 at most. In a change of those from one species or surface to another it missed by 0.29 eV, or 23% of the changes' mean size. That met our own marks. It had no case like this one, with such a species on this sort of substrate, so these values' errors may be larger. The scale of Co is set in a metallic crystal, and carries over to other materials less well. On such scales r²SCAN's binding energies of gases were off from measurements by -0.1 to +0.1 eV for Sn, -1.2 to -0.3 eV for Ti, -1.1 to -0.3 eV for Cr, +0.3 to +0.4 eV for Fe and +0.2 to +0.9 eV for Co (at most 0.3%), and no other element was tested. A distance between such a line and another element's has that error too, and shifts between like compounds should be surer. On the molecules by which we chose the PAW files, r²SCAN's shifts differed on average from those of all-electron PySCF, whose whole core relaxes, by 0.29 eV for S (6%; 6 molecules; 0.05 eV in the final-state part alone), 0.05 eV for C (1%; 10 molecules; 0.03 eV in the final-state part alone) and 0.04 eV for Co (5%; 2 molecules; 0.17 eV in the final-state part alone). In tests on Al, Cu or Ru, a line moved by 0.02 eV on average and 0.07 at most with the holes twice as far apart, at the same coverage (6 holes, in PBEsol); by 0.01 eV on average and 0.02 at most with a finer k-mesh (6 holes, in PBEsol); by 0.04 eV on average and 0.14 at most with a cutoff of 600 eV and exact projectors (6 holes, in r²SCAN). At the top of a tall species the holes' distance moved one by 0.11 eV. No thicker slab of a metal was tested. No shift of a surface species from a free molecule was checked against measurements, and such a one also has the error of the face's vacuum level. The lines are for this coverage, and include the field of the species in the other cells. In three PBEsol tests outside metals, a quarter of the coverage moved a line by 0.14 to 0.37 eV, or 14 to 27% of the species' change to the vacuum level. A line also depends on its structure: bonds 0.02 Å shorter moved one molecule's Hf 4f by 0.22 eV.", "substrate": {"about": "Its own lines are of a hole in a supercell of 36 atoms of the bulk crystal, at the slab's calculated lattice. The scales' crystals have lattices of their own, so even a pure metal's line can differ a little from the one that sets its scale.", "binding_energy_eV": {"Co 2p3/2": {"r²SCAN": 778.42, "RPBE": 778.29, "PBEsol": 778.35}}, "clean_face's_work_function_eV": {"r²SCAN": 5.01, "RPBE": 4.78, "PBEsol": 5.1}, "work_function_with_the_species_in_r²SCAN_eV": 3.36}, "lines": [{"line": "S 2p3/2", "atom": "S1", "which_is": "S in CH3S, bonded to C, and to 3 Co of the surface", "atoms_like_it_with_itself": 1, "bond_lengths_ang": {"C": [1.83], "surface Co": [2.17, 2.18, 2.22]}, "height_over_the_clean_face's_outermost_heavy_atom_ang": 1.7, "binding_energy_eV": {"r²SCAN": 162.32, "RPBE": 162.34, "PBEsol": 162.42}, "shifts": [{"from": "free MeSH's S bonded to H and C", "eV": {"r²SCAN": -2.13, "RPBE": -2.33, "PBEsol": -1.98}, "initial-state_part_in_r²SCAN_eV": 1.86, "final-state_part_in_r²SCAN_eV": -3.99}], "in_r²SCAN": {"bader_charge_without_and_with_the_hole_e": [-0.46, -0.41], "species'_gain_of_bader_electrons_with_the_hole": 0.81, "correction_for_the_hole's_images_already_included_eV": 0.0}}, {"line": "C 1s", "atom": "C2", "which_is": "C in CH3S, bonded to 3 H and S", "atoms_like_it_with_itself": 1, "bond_lengths_ang": {"H": [1.09, 1.09, 1.09], "S": [1.83]}, "height_over_the_clean_face's_outermost_heavy_atom_ang": 3.5, "binding_energy_eV": {"r²SCAN": 284.95, "RPBE": 284.79, "PBEsol": 284.77}, "shifts": [{"from": "free MeSH's C bonded to 3 H and S", "eV": {"r²SCAN": -1.64, "RPBE": -1.97, "PBEsol": -1.73}, "initial-state_part_in_r²SCAN_eV": 1.35, "final-state_part_in_r²SCAN_eV": -2.99}], "in_r²SCAN": {"bader_charge_without_and_with_the_hole_e": [-0.11, -1.09], "species'_gain_of_bader_electrons_with_the_hole": 0.69, "correction_for_the_hole's_images_already_included_eV": -0.02}}, {"line": "Co 2p3/2", "atom": "Co3", "which_is": "surface Co bonded to H and 9 Co, and to S of the species", "atoms_like_it_with_itself": 1, "bond_lengths_ang": {"H": [1.74], "Co": "2.46 to 2.52", "species S": [2.22]}, "height_over_the_clean_face's_outermost_heavy_atom_ang": 0.2, "doubt": "The atom has a moment, so its measured line is split by the hole's spin, and this is only about the mean of those parts.", "binding_energy_eV": {"r²SCAN": 778.32, "RPBE": 778.16, "PBEsol": 778.2}, "shifts": [{"from": "the substrate's own line", "eV": {"r²SCAN": -0.1, "RPBE": -0.13, "PBEsol": -0.15}, "initial-state_part_in_r²SCAN_eV": -0.13, "final-state_part_in_r²SCAN_eV": 0.03}], "in_r²SCAN": {"bader_charge_without_and_with_the_hole_e": [0.17, 0.04], "moment_without_and_with_the_hole_muB": [1.67, 0.34], "correction_for_the_hole's_images_already_included_eV": -0.01}}, {"line": "Co 2p3/2", "atom": "Co4", "which_is": "surface Co bonded to H and 9 Co", "atoms_like_it_with_itself": 2, "bond_lengths_ang": {"H": [1.75], "Co": "2.41 to 2.47"}, "height_over_the_clean_face's_outermost_heavy_atom_ang": 0.0, "doubt": "The atom has a moment, so its measured line is split by the hole's spin, and this is only about the mean of those parts.", "binding_energy_eV": {"r²SCAN": 778.39, "RPBE": 778.16, "PBEsol": 778.19}, "shifts": [{"from": "the substrate's own line", "eV": {"r²SCAN": -0.03, "RPBE": -0.13, "PBEsol": -0.16}, "initial-state_part_in_r²SCAN_eV": -0.05, "final-state_part_in_r²SCAN_eV": 0.02}], "in_r²SCAN": {"bader_charge_without_and_with_the_hole_e": [0.06, -0.06], "moment_without_and_with_the_hole_muB": [1.82, 0.47], "correction_for_the_hole's_images_already_included_eV": -0.01}}, {"line": "Co 2p3/2", "atom": "Co5", "which_is": "surface Co bonded to 9 Co, and to S of the species", "atoms_like_it_with_itself": 2, "bond_lengths_ang": {"Co": "2.41 to 2.60", "species S": [2.18]}, "height_over_the_clean_face's_outermost_heavy_atom_ang": 0.1, "doubt": "The atom has a moment, so its measured line is split by the hole's spin, and this is only about the mean of those parts.", "binding_energy_eV": {"r²SCAN": 778.31, "RPBE": 778.16, "PBEsol": 778.21}, "shifts": [{"from": "the substrate's own line", "eV": {"r²SCAN": -0.11, "RPBE": -0.13, "PBEsol": -0.14}, "initial-state_part_in_r²SCAN_eV": -0.16, "final-state_part_in_r²SCAN_eV": 0.05}], "in_r²SCAN": {"bader_charge_without_and_with_the_hole_e": [0.08, -0.03], "moment_without_and_with_the_hole_muB": [1.73, 0.46], "correction_for_the_hole's_images_already_included_eV": -0.01}}], "agreement_of_the_functionals": {"shifts_whose_sign_they_agree_on": 3, "shifts_whose_sign_they_disagree_on": 0, "other_shifts_within_0.1_eV_of_zero_in_one_or_more": 2, "their_mean_span": "0.18 eV, or 22% of the shifts' mean size"}, "clean_face's_top_atoms'_binding_energies_in_r²SCAN_eV": ["Co bonded to 9 Co, 0.0 Å deep: 778.28", "Co bonded to 12 Co, 1.9 Å deep: 778.47"], "structure": {"about": "In Å, with z along the outward normal. The atoms with lines are numbered, and the rest of the species and the slab's nearest atoms follow.", "cell_ang": [[9.853, 0.0, 0.0], [-4.927, 8.533, 0.0], [0.0, 0.0, 21.0]], "atoms": ["S1 0.00 0.00 0.00", "C2 -0.03 -0.59 1.73", "Co3 0.00 -1.57 -1.57", "Co4 3.69 4.84 -1.71", "Co5 1.31 0.59 -1.65", "H -0.04 0.28 2.38", "H -0.94 -1.18 1.86", "H 0.85 -1.20 1.88", "H 0.01 -3.05 -0.65", "Co -1.30 0.59 -1.64", "Co 4.93 5.57 -3.65", "Co 3.71 0.58 -1.75", "Co 3.69 3.43 -3.67", "Co 2.46 5.55 -3.67", "Co 2.45 1.29 -3.67", "Co 2.47 2.72 -1.75", "Co 1.22 -0.84 -3.62", "Co 1.24 4.84 -1.75", "Co 0.00 1.28 -3.61", "Co 1.24 -3.70 -1.70", "Co 2.51 -1.57 -1.74", "Co 2.43 6.96 -1.74", "Co 4.93 2.70 -1.74", "Co -1.22 -0.84 -3.62", "Co 0.00 2.74 -1.73", "Co 3.69 -0.84 -3.67", "Co 6.16 3.43 -3.66", "Co 1.23 3.42 -3.67", "Co 2.46 -2.98 -3.66"]}, "run_times": ["the ground state of a slab in VASP, in PBEsol and then RPBE and then r²SCAN (70 atoms): 5,937 s on 16 vCPUs (AMD EPYC).", "a core hole of a slab in VASP, in PBEsol and then RPBE and then r²SCAN, 5 runs (70 atoms): 3,462 to 5,598 s each on 16 vCPUs (AMD EPYC, Intel Xeon)."]}